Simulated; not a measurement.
{"material": "ZrO2 with N on 3.12% of the anion sites and compensating vacancies on 1.56% of the O sites, as a (111) film at 0% biaxial strain", "series": ["Fluorite oxides with 2 N on anion sites and 1 anion vacancy, in a cell of 32 formula units, as a (111) film at 0% strain: the host changes", "ZrO2 with 2 N on anion sites and 1 anion vacancy, in a cell of 32 formula units, as a (111) film: the strain changes"], "method": "Plane-wave PAW DFT in our DFT code, with static nuclei, in a neutral periodic cell of 32 formula units, Zr32O61N2. Structures were searched with the learned potential PET-MAD, which also proposed the steps, and relaxed on r²SCAN+rVV10's forces at the k-point (¼, ¼, ¼). Values in r²SCAN, PBEsol and LDA are each relaxed again in that functional, on its own lattice, and HSE06's are single points on the r²SCAN+rVV10 structures. Energies, gaps and charges are taken on four k-points that include Γ, after a search for lower electronic states, which also tries spin in the main method, and in the others if the gap is narrow. A gap is between the last filled and the first empty level there, a defect's included. The smooth cutoff is centred at 570 eV, or 510 eV in HSE06. The film is a bulk cell with no surfaces, whose plane is held at this strain from the same composition's stress-free polar phase (positive is tensile). It can stretch and shear out of that plane. The polar phase's long axis is a, its polar and spacer layers alternate along b, and its polar axis is c. Space groups are those of the pure oxides. The starting state was tested for a plateau by relaxing its atoms further, towards 0.001 eV/Å, and then its cell if they moved, and any fall of over 0.5 meV per formula unit was kept. The reversed states and any minimum on a route weren't tested so. Coordinations are Hoppe's effective ones, with their weighted bond lengths. The dopants' and vacancies' sites aren't searched again in the reversed state, so it can differ in energy. Uniform reversal is a climbing elastic band on which the rows of anions along c are held in step, as is the ions' net shift along a and b. The atoms are otherwise free. A barrier is its top over the starting state. That top wasn't tested for a second unstable direction, so a lower way may lie beside it. The polarisation is half the charge that a reversal moves along c, by Berry phases. Those phases, and the images' and the reversed state's energies, are at (¼, ¼, ¼). The steepest slope is the field along c at which the band's own path would run downhill throughout. Nothing is relaxed in a field, so it only estimates the intrinsic coercive field. Real films switch by nuclei and moving walls, at lower fields. The free path holds no atoms, and its barrier depends on the cell's size. It was searched with PET-MAD, on which its way between the saddles rests. The other methods have only the saddle that is highest in the main one.", "known_errors": ["The checks against measurements give mean differences, for r²SCAN+rVV10 unless another method is named. Our marks were set beforehand. A value's is in brackets, and changes between compositions or stresses have to be within 50% of their size, with 80% going the right way.", "The polarisation by the tetragonal route, against spontaneous ones inferred from Y-doped HfO2 films: 12% off on 3 values (mark 20%). This met our marks.", "That polarisation, against √3 times the remanent one of (111) HfO2 films with Ce, Y or Zr: 2.1 times as large on 5 values (mark 20%); the changes are 46% off; 2 of 2 go the right way. This missed our marks. A remanent value counts only the part of a film that is polar and switches.", "The steepest slope of a uniform reversal's energy against its polarisation, on the route where it's least, against the coercive fields along c of (111) HfO2 films with Ce, Y or Zr: 7.7 times as large on 5 values (mark 50%). This missed our marks. Films switch by nuclei and moving walls.", "Barriers have no measured values. Other dopants weren't checked, nor the effects of vacancies or strain.", "VASP's r²SCAN+rVV10 differs by 4% on 22 barriers (of 74 meV per formula unit on average).", "In undoped crystals, on 24 barriers (of 106 meV per formula unit on average), the differences from the RPA are 5% for r²SCAN+rVV10, 7% for r²SCAN, 5% for PBEsol, 9% for LDA and 12% for HSE06.", "The free path is searched twice, the second time harder, and the lower sound one is kept. ", "Our DFT code warns that the Berry phases' mesh is coarse, but 2×2×4 k-points changed 15 polarisations by 0.3% at most.", "Another quasi-random arrangement of the dopants changed 48 uniform barriers by 11% on average, and 37 meV per formula unit at most."], "starting_state": {"r²SCAN+rVV10": {"a_b_c_A": [5.266, 5.072, 5.097], "volume_per_cation_site_A3": 34.04, "by_element": {"Zr": {"coordination": 6.7, "bond_A": 2.147, "bader_charge_e": 2.67}, "O": {"coordination": 3.4, "bond_A": 2.146, "bader_charge_e": -1.35}, "N": {"coordination": 3.8, "bond_A": 2.138, "bader_charge_e": -1.69}}, "mean_anion_shifts_from_fluorite_A": {"tetragonal_along_a": 0.342, "polar_along_c": 0.272, "antipolar_along_c": 0.264}, "mean_stress_in_the_plane_GPa": 0.2}, "gap_eV": {"r²SCAN+rVV10": 3.67, "HSE06": 4.64}}, "uniform_reversal": {"by the tetragonal structure": {"motion": "The threefold oxygens go back through their fluorite sites, and the same layers end polar.", "barrier_meV_per_formula_unit": {"r²SCAN+rVV10": 32.8, "r²SCAN": 32.9, "PBEsol": 32.6, "LDA": 28.6, "HSE06": 32.2}, "polarisation_uC_per_cm2": {"r²SCAN+rVV10": 48.9, "r²SCAN": 47.3, "PBEsol": 49.8, "LDA": 51.3}, "steepest_slope_as_a_field_there_and_back_MV_per_cm": {"r²SCAN+rVV10": [9.2, 6.5], "r²SCAN": [9.1, 6.6], "PBEsol": [9.3, 6.6], "LDA": [8.7, 6.9]}, "reversed_state's_energy_meV_per_formula_unit": {"r²SCAN+rVV10": 12.2, "r²SCAN": 11.4, "PBEsol": 11.1, "LDA": 12.0}, "r²SCAN+rVV10": {"tetragonal_minimum": "yes", "polarisation_normal_to_the_film_uC_per_cm2": 28.5, "anions'_mean_travel_against_the_cations_A": 0.532, "effective_charge_of_an_anion_over_that_travel_e": -1.98, "images": {"charge_switched_uC_per_cm2": [0.0, 6.6, 13.1, 19.9, 26.0, 37.4, 48.8, 60.1, 68.8, 75.0, 84.6, 91.5, 97.9], "energy_meV_per_formula_unit": [0.0, 5.8, 18.2, 28.8, 31.7, 24.0, 17.3, 23.1, 30.6, 32.6, 25.9, 16.6, 12.2], "largest_force_left_eV_per_A": 0.05}}, "top": {"r²SCAN+rVV10": {"a_b_c_A": [5.235, 5.079, 5.108], "angles_deg": [89.8, 90.3, 90.2], "volume_per_cation_site_A3": 33.95, "by_element": {"Zr": {"coordination": 6.4, "bond_A": 2.14, "bader_charge_e": 2.68}, "O": {"coordination": 3.2, "bond_A": 2.141, "bader_charge_e": -1.35}, "N": {"coordination": 3.9, "bond_A": 2.139, "bader_charge_e": -1.71}}, "mean_anion_shifts_from_fluorite_A": {"tetragonal_along_a": 0.29, "polar_along_c": -0.129, "antipolar_along_c": -0.104}, "mean_stress_in_the_plane_GPa": -0.5}, "gap_eV": {"r²SCAN+rVV10": 3.77, "HSE06": 4.74}}}, "with the layers changing roles": {"motion": "The spacer layers turn polar as the polar ones turn into spacers. Halfway is the Pbcn structure, or the tetragonal one where the antipolar shift vanishes.", "barrier_meV_per_formula_unit": {"r²SCAN+rVV10": 50.3, "r²SCAN": 48.7, "PBEsol": 50.9, "LDA": 50.8, "HSE06": 49.3}, "polarisation_uC_per_cm2": {"r²SCAN+rVV10": 50.8, "r²SCAN": 48.6, "PBEsol": 51.4, "LDA": 53.3}, "steepest_slope_as_a_field_there_and_back_MV_per_cm": {"r²SCAN+rVV10": [8.6, 5.6], "r²SCAN": [8.4, 5.1], "PBEsol": [8.8, 5.3], "LDA": [10.5, 6.5]}, "reversed_state's_energy_meV_per_formula_unit": {"r²SCAN+rVV10": 33.0, "r²SCAN": 32.8, "PBEsol": 34.7, "LDA": 36.4}, "antipolar_shift_near_halfway_A": {"r²SCAN+rVV10": 0.0, "r²SCAN": 0.0, "PBEsol": 0.0, "LDA": 0.0}, "r²SCAN+rVV10": {"polarisation_normal_to_the_film_uC_per_cm2": 29.6, "anions'_mean_travel_against_the_cations_A": 0.548, "effective_charge_of_an_anion_over_that_travel_e": -2.0, "images": {"charge_switched_uC_per_cm2": [0.0, 4.4, 8.8, 13.5, 18.3, 23.5, 29.3, 35.5, 42.4, 52.4, 59.2, 65.8, 71.4, 78.7, 82.2, 87.2, 91.9, 96.7, 101.5], "energy_meV_per_formula_unit": [0.0, 2.8, 9.6, 18.2, 26.0, 30.8, 31.1, 27.2, 21.6, 20.2, 27.9, 38.0, 46.2, 50.3, 49.6, 45.8, 40.2, 35.2, 33.0], "largest_force_left_eV_per_A": 0.07}}, "top": {"r²SCAN+rVV10": {"a_b_c_A": [5.258, 5.078, 5.105], "angles_deg": [89.8, 90.1, 89.9], "volume_per_cation_site_A3": 34.07, "by_element": {"Zr": {"coordination": 6.3, "bond_A": 2.135, "bader_charge_e": 2.68}, "O": {"coordination": 3.2, "bond_A": 2.139, "bader_charge_e": -1.35}, "N": {"coordination": 3.1, "bond_A": 2.094, "bader_charge_e": -1.69}}, "mean_anion_shifts_from_fluorite_A": {"tetragonal_along_a": 0.307, "polar_along_c": -0.148, "antipolar_along_c": 0.127}, "mean_stress_in_the_plane_GPa": -0.6}, "gap_eV": {"r²SCAN+rVV10": 3.48, "HSE06": 4.39}}}, "across the cation planes": {"motion": "The threefold oxygens go on through a plane of cations, by the Pbcm structure. That moves charge the opposite way to the other two routes.", "barrier_meV_per_formula_unit": {"r²SCAN+rVV10": 147.4, "r²SCAN": 157.3, "PBEsol": 148.7, "LDA": 149.9, "HSE06": 176.3}, "polarisation_uC_per_cm2": {"r²SCAN+rVV10": 66.5, "r²SCAN": 67.6, "PBEsol": 66.2, "LDA": 66.5}, "steepest_slope_as_a_field_there_and_back_MV_per_cm": {"r²SCAN+rVV10": [15.3, 14.4], "r²SCAN": [15.9, 15.0], "PBEsol": [15.9, 15.2], "LDA": [16.3, 15.9]}, "reversed_state's_energy_meV_per_formula_unit": {"r²SCAN+rVV10": 18.8, "r²SCAN": 18.4, "PBEsol": 16.9, "LDA": 17.5}, "r²SCAN+rVV10": {"polarisation_normal_to_the_film_uC_per_cm2": 38.8, "anions'_mean_travel_against_the_cations_A": 0.713, "effective_charge_of_an_anion_over_that_travel_e": -2.01, "images": {"charge_switched_uC_per_cm2": [0.0, 7.7, 18.3, 32.5, 49.5, 68.4, 85.8, 101.3, 114.7, 125.1, 133.0], "energy_meV_per_formula_unit": [0.0, 7.9, 35.2, 80.7, 127.4, 147.2, 130.7, 90.9, 50.4, 26.0, 18.8], "largest_force_left_eV_per_A": 0.05}}, "top": {"r²SCAN+rVV10": {"a_b_c_A": [5.301, 5.011, 5.046], "angles_deg": [91.3, 90.2, 90.2], "volume_per_cation_site_A3": 33.51, "by_element": {"Zr": {"coordination": 6.0, "bond_A": 2.128, "bader_charge_e": 2.66}, "O": {"coordination": 3.0, "bond_A": 2.115, "bader_charge_e": -1.34}, "N": {"coordination": 3.9, "bond_A": 2.12, "bader_charge_e": -1.66}}, "mean_anion_shifts_from_fluorite_A": {"tetragonal_along_a": 0.36, "polar_along_c": 0.632, "antipolar_along_c": 0.631}, "mean_stress_in_the_plane_GPa": 1.3}, "gap_eV": {"r²SCAN+rVV10": 3.11, "HSE06": 4.1}}}}, "easiest_uniform_route": {"r²SCAN+rVV10": "by the tetragonal structure", "r²SCAN": "by the tetragonal structure", "PBEsol": "by the tetragonal structure", "LDA": "by the tetragonal structure", "HSE06": "by the tetragonal structure"}, "lowest_free_path_found": {"search": "PET-MAD relaxed 14 paths, towards 3 reversed states. The one that was kept, by its r²SCAN+rVV10 top, began as the route by the tetragonal structure, taken as a moving front. It has 2 high summits in PET-MAD, of which r²SCAN+rVV10 refined 1.", "barrier_meV_per_formula_unit": {"r²SCAN+rVV10": 30.2, "r²SCAN": 31.2, "PBEsol": 30.5, "LDA": 24.9, "HSE06": 31.7}, "note": "Its rows of oxygen are in step at its top, as at a saddle of uniform reversal, though a single atom can lead the motion there. That top is lower than the bands above found.", "r²SCAN+rVV10": {"barrier_eV_per_cell": 0.97, "rows_of_oxygen_at_the_top": {"under a fifth of the way": 0, "on their way": 8, "over four fifths of the way": 0}}, "top": {"r²SCAN+rVV10": {"a_b_c_A": [5.233, 5.091, 5.098], "angles_deg": [89.8, 90.4, 90.1], "volume_per_cation_site_A3": 33.95, "by_element": {"Zr": {"coordination": 6.4, "bond_A": 2.143, "bader_charge_e": 2.68}, "O": {"coordination": 3.3, "bond_A": 2.143, "bader_charge_e": -1.35}, "N": {"coordination": 3.8, "bond_A": 2.144, "bader_charge_e": -1.7}}, "mean_anion_shifts_from_fluorite_A": {"tetragonal_along_a": 0.285, "polar_along_c": 0.121, "antipolar_along_c": 0.09}, "mean_stress_in_the_plane_GPa": 0.2}, "gap_eV": {"r²SCAN+rVV10": 3.87, "HSE06": 4.84}}}, "changes": {"from": "ZrO2 with N on 3.12% of the anion sites and compensating vacancies on 1.56% of the O sites, stress-free", "the barrier to uniform reversal by the tetragonal structure, in meV per formula unit": {"r²SCAN+rVV10": 0.6, "r²SCAN": 0.6, "PBEsol": 0.6, "LDA": 0.4, "HSE06": 0.1, "methods_agree_on_the_sign": "too close to tell"}, "the barrier to uniform reversal with the layers changing roles, in meV per formula unit": {"r²SCAN+rVV10": 1.2, "r²SCAN": 1.2, "PBEsol": 1.2, "LDA": 1.3, "HSE06": 0.7, "methods_agree_on_the_sign": "too close to tell"}, "the barrier to uniform reversal across the cation planes, in meV per formula unit": {"r²SCAN+rVV10": 1.2, "r²SCAN": 1.2, "PBEsol": 1.1, "LDA": 1.9, "HSE06": 1.1, "methods_agree_on_the_sign": "too close to tell"}, "the barrier on the lowest free path found, in meV per formula unit": {"r²SCAN+rVV10": 0.4, "r²SCAN": 0.4, "PBEsol": 0.6, "LDA": 1.2, "HSE06": 0.8, "methods_agree_on_the_sign": "too close to tell"}, "the polarisation that reverses by the tetragonal structure, in μC/cm²": {"r²SCAN+rVV10": -0.1, "r²SCAN": 0.0, "PBEsol": -0.1, "LDA": 0.0, "methods_agree_on_the_sign": "too close to tell"}, "the polarisation that reverses across the cation planes, in μC/cm²": {"r²SCAN+rVV10": -0.1, "r²SCAN": 0.0, "PBEsol": -0.1, "LDA": -0.1, "methods_agree_on_the_sign": "too close to tell"}}, "r²SCAN+rVV10_structure_at_the_top_by_the_tetragonal_structure": {"cell_A": [[10.47, 0.029, 0.012], [-0.063, 10.158, 0.012], [-0.063, 0.029, 10.216]], "fractional_positions": {"Zr": "0.9918 0.0042 0.0308; 0.0021 0.0162 0.5411; 0.0072 0.2476 0.2747; 0.0129 0.2437 0.7745; 0.9944 0.4949 0.0181; 0.9872 0.5142 0.5274; 0.0179 0.7279 0.2651; 0.0082 0.7471 0.7808; 0.2556 0.0041 0.2799; 0.2539 0.0056 0.7725; 0.2415 0.2444 0.0287; 0.2381 0.2458 0.5277; 0.2648 0.5043 0.2806; 0.2544 0.5025 0.7738; 0.2471 0.7503 0.0240; 0.2398 0.7484 0.5266; 0.4885 0.0079 0.0261; 0.4916 0.0053 0.5268; 0.5065 0.2540 0.2739; 0.5055 0.2469 0.7746; 0.4907 0.5040 0.0242; 0.4910 0.5078 0.5319; 0.5127 0.7479 0.2776; 0.5074 0.7466 0.7800; 0.7414 0.0088 0.2650; 0.7541 0.0032 0.7721; 0.7452 0.2523 0.0220; 0.7430 0.2457 0.5221; 0.7655 0.5125 0.2801; 0.7563 0.5029 0.7758; 0.7495 0.7478 0.0275; 0.7420 0.7416 0.5290", "O": "0.1430 0.1126 0.1501; 0.1026 0.1171 0.3965; 0.1037 0.1164 0.9052; 0.0847 0.3528 0.1231; 0.1695 0.3538 0.3681; 0.0867 0.3692 0.6303; 0.1599 0.3630 0.8818; 0.1492 0.6145 0.1482; 0.1177 0.6078 0.3964; 0.1417 0.6204 0.6474; 0.1051 0.6152 0.8973; 0.0914 0.8566 0.1227; 0.1389 0.8653 0.3819; 0.0866 0.8590 0.6316; 0.1638 0.8592 0.8761; 0.3916 0.1362 0.1485; 0.3523 0.1355 0.3982; 0.3940 0.1348 0.6472; 0.3531 0.1340 0.8978; 0.3362 0.3914 0.1268; 0.4198 0.3981 0.3758; 0.3364 0.3931 0.6251; 0.4112 0.3906 0.8747; 0.4007 0.6370 0.1482; 0.3601 0.6406 0.3994; 0.3909 0.6375 0.6497; 0.3536 0.6316 0.8976; 0.3384 0.8921 0.1302; 0.4103 0.8909 0.3764; 0.3353 0.8928 0.6243; 0.4126 0.8859 0.8833; 0.6397 0.1248 0.1422; 0.6003 0.1186 0.3934; 0.6432 0.1154 0.6435; 0.6022 0.1129 0.8923; 0.5863 0.3644 0.1248; 0.6702 0.3576 0.3712; 0.5858 0.3573 0.6240; 0.6591 0.3603 0.8764; 0.6507 0.6252 0.1530; 0.6088 0.6163 0.4015; 0.6389 0.6145 0.6523; 0.6061 0.6177 0.9027; 0.5952 0.8729 0.1330; 0.6695 0.8635 0.3809; 0.5857 0.8621 0.6317; 0.6663 0.8576 0.8777; 0.8898 0.1301 0.1518; 0.8542 0.1056 0.4037; 0.8880 0.1425 0.6526; 0.8521 0.1272 0.9021; 0.8386 0.3874 0.1302; 0.9162 0.3856 0.3818; 0.8312 0.3981 0.6205; 0.9060 0.3840 0.8769; 0.9006 0.6251 0.1392; 0.8900 0.6372 0.6548; 0.8544 0.6308 0.8987; 0.8493 0.8775 0.1555; 0.8397 0.8971 0.6147; 0.9100 0.8854 0.8852", "N": "0.1382 0.1190 0.6509; 0.8678 0.6534 0.3949"}}, "run_times": ["tighter r²SCAN+rVV10 relaxations of the phases in our DFT code, 6 runs (95 atoms): 44 to 92 s each on 8 vCPUs (AMD EPYC 9755, Intel Xeon).", "one route's r²SCAN+rVV10 relaxations and elastic bands in our DFT code, with starts and steps from PET-MAD, 3 runs (95 atoms): 739 to 1,656 s each on 8 vCPUs (AMD EPYC 9755).", "a search for paths with PET-MAD, and its r²SCAN+rVV10 saddles in our DFT code, 2 runs (95 atoms): 1,115 to 1,797 s each on 16 vCPUs (AMD EPYC 9755).", "r²SCAN+rVV10 single points in our DFT code, with a search for lower electronic states and Bader charges (95 atoms): 1,816 s on 8 vCPUs (AMD EPYC 9755).", "the phases, bands and saddle relaxed again in r²SCAN, in our DFT code, with steps from PET-MAD (95 atoms): 1,961 s on 8 vCPUs (AMD EPYC 9755).", "tighter r²SCAN relaxations of the phases in our DFT code (95 atoms): 413 s on 8 vCPUs (AMD EPYC 9755).", "r²SCAN single points in our DFT code, with a search for lower electronic states (95 atoms): 721 s on 8 vCPUs (AMD EPYC 9755).", "the phases, bands and saddle relaxed again in PBEsol, in our DFT code, with steps from PET-MAD (95 atoms): 1,013 s on 8 vCPUs (AMD EPYC 9755).", "tighter PBEsol relaxations of the phases in our DFT code (95 atoms): 167 s on 8 vCPUs (AMD EPYC 9755).", "PBEsol single points in our DFT code, with a search for lower electronic states (95 atoms): 215 s on 8 vCPUs (AMD EPYC 9755).", "the phases, bands and saddle relaxed again in LDA, in our DFT code, with steps from PET-MAD (95 atoms): 1,318 s on 8 vCPUs (AMD EPYC 9755).", "tighter LDA relaxations of the phases in our DFT code (95 atoms): 115 s on 8 vCPUs (AMD EPYC 9755).", "LDA single points in our DFT code, with a search for lower electronic states (95 atoms): 184 s on 8 vCPUs (AMD EPYC 9755).", "HSE06 single points in our DFT code, with a search for lower electronic states (95 atoms): 59 s on one H100.", "r²SCAN+rVV10 single points in our DFT code, with a search for lower electronic states and Berry phases (95 atoms): 2,428 s on 8 vCPUs (AMD EPYC 9755).", "r²SCAN single points in our DFT code, with a search for lower electronic states and Berry phases (95 atoms): 2,393 s on 8 vCPUs (AMD EPYC 9755).", "PBEsol single points in our DFT code, with a search for lower electronic states and Berry phases (95 atoms): 631 s on 8 vCPUs (AMD EPYC 9755).", "LDA single points in our DFT code, with a search for lower electronic states and Berry phases (95 atoms): 531 s on 8 vCPUs (AMD EPYC 9755)."]}